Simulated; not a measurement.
{"formula": "Ba2YO3Br", "space_group": "P4/nmm", "property": "band gap under pressure", "method": {"name": "r²SCAN, from cells of slightly less and more volume with the shape and atoms relaxed, at 0 K", "program": "dft", "known_error": "In our tests of r²SCAN on nine mostly stiff crystals without moments, the gap's dE/d ln V was on average 1.0 eV from the measured one and its dE/dP 7 meV per GPa, though a soft crystal's error per GPa can be many times that."}, "notes": ["The remaining notes are on the crystal's structure and ground state.", "The gap in r²SCAN is typically 20 to 30% too narrow, by our tests."], "caution": "Some of these results are doubtful; see the notes after them.", "values": {"gap_slope_with_pressure_meV_per_GPa": null, "gap_slope_with_log_volume_eV": null, "least_direct_gap_slope_with_log_volume_eV": null, "hydrostatic_bulk_modulus_GPa": 56.5}, "structure": {"origin_choice": 2, "cell": {"a": 4.42, "c": 15.29}, "sites": [["Ba", "2c", 0.25, 0.25, 0.092], ["Ba", "2c", 0.25, 0.25, 0.3411], ["Y", "2c", 0.25, 0.25, 0.7888], ["O", "2c", 0.25, 0.25, 0.9289], ["O", "4f", 0.75, 0.25, 0.233], ["Br", "2c", 0.25, 0.25, 0.5769]], "relaxed_in": "r²SCAN", "starting_structure": "a guess, made by putting other elements into another crystal's structure, and relaxing or resizing it with learned potentials"}, "ground_state": {"method": "r²SCAN", "program": "dft", "energy_above_hull_meV_per_atom": 0, "band_gap_eV": 3.94, "magnetic_order": "none"}, "notes_on_the_results": {"notes": ["With 2% less and more volume (steps of 0.02 in ln V), and the shape and atoms relaxed, the pressure changes by +1.26 and −1.00 GPa, which is a bulk modulus of 56.5 GPa. Each 1% of volume changes a by 0.22% and c by 0.57%.", "The r²SCAN gap changes by −1 meV when squeezed and by +9 meV when stretched. Those make no single slope. The squeezed side alone gives a dE/d ln V of 0.06 eV and the stretched side 0.47, and neither counts as a result.", "The least direct gap changes by −1 meV when squeezed and by +9 meV when stretched. Those make no single slope. The squeezed side alone gives a dE/d ln V of 0.06 eV and the stretched side 0.47, and neither counts as a result."]}, "run_times": {"this_property": ["r²SCAN relaxation in a fixed cell, 7 runs (14 atoms, 144 k-points): from 7 s (2 steps) to 28 s (6 steps) on 16 vCPUs (Intel Xeon), summing to 2.1 min.", "r²SCAN single point with band energies, 3 runs (14 atoms, 32 k-points, bands at 27 k-points): 14 s each on 4 vCPUs (Intel Xeon), summing to 42 s.", "Together these used 36 vCPU-minutes."]}}